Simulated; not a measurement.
{"formula": "EuCdGeSe4", "space_group": "Ama2", "property": "the gap and the moments in a hybrid functional", "method": {"name": "a hybrid functional, starting from the crystal as relaxed in r²SCAN+rVV10", "program": "our DFT code", "settings": {"hybrid": "r2SCANh"}, "run_in": "r²SCANh", "as_run": ["Our DFT code calculated the crystal as relaxed in r²SCAN+rVV10, with no atom moved and in its magnetic order, in r²SCANh, which has 10% exact exchange at every range, with the rest of exchange and correlation from r²SCAN."], "in_general": "Bands and any moments are made self-consistent in the hybrid from the ground state's magnetic order, with atoms held and without spin–orbit coupling. The less a crystal screens, the more exact exchange it needs. In our tests against 125 nonmagnetic solids' measured gaps, HSE06 was mostly nearer where PBE0 gave under 5 eV, which averaged 0.5 too wide. PBE0 was nearer above. Beyond 6.5 eV both fell short. Our DFT code gives the levels and the moments, and our own scripts find the band edges among them.", "caveats": ["Those differ slightly, which adds to the error of any difference between the runs, and can by itself fail a check.", "With divalent europium a hybrid's gap can depend on the code. In HSE06, on the same structures of 18 such crystals, VASP's gap was 6 to about 75% narrower than that of our DFT code, with a median of 13%. The difference was mostly about 0.2 eV, so it matters most in narrow gaps. Our DFT code is probably nearer to HSE06's own result, since its all-electron and PAW gaps agreed within 3% in three such crystals, though no independent code has confirmed that."]}, "notes": ["Our DFT code calculated the crystal as relaxed in r²SCAN+rVV10, with no atom moved and in its magnetic order, in r²SCANh, which has 10% exact exchange at every range, with the rest of exchange and correlation from r²SCAN."], "structure": {"cell": {"a": 10.652, "b": 10.514, "c": 6.694}, "sites": [["Eu", "4a", 0, 0, 0], ["Cd", "4b", 0.25, 0.1705, 0.4407], ["Ge", "4b", 0.25, 0.282, 0.9879], ["Se", "4b", 0.25, 0.0869, 0.8042], ["Se", "4b", 0.25, 0.4388, 0.74], ["Se", "8c", 0.0714, 0.2711, 0.2011]], "relaxed_in": "r²SCAN+rVV10", "starting_structure": "a measured one from the Crystallography Open Database"}, "values": {"band_gap_by_r²SCANh_in_eV": 0.92}, "notes_on_the_results": {"notes": ["Band gap (r²SCANh): 0.92 eV, direct. That is in the zone of the magnetic cell, which is twice as large as the crystal's primitive cell and folds its bands. r²SCAN+rVV10's own gap is 0.16 eV, and direct. With divalent europium this gap depends on the code: VASP's is usually narrower than our DFT code's.", "Moments in r²SCANh: Eu 6.91 (6.85 before) μB, with a net moment of 0.00 μB per formula unit."]}, "run_times": {"this_calculation": ["Our DFT code, r²SCANh single point (28 atoms, 9 k-points, spin-polarised): 49 s on 32 vCPUs (Intel Xeon).", "Our DFT code, r²SCANh single point with band energies, 2 runs (28 atoms, 9 k-points, bands at 5 k-points, spin-polarised): 95 s to 3.3 min each on 32 vCPUs.", "Our DFT code, PBEsol+U single point (28 atoms, 9 k-points, spin-polarised): 24 s on 4 vCPUs (AMD EPYC).", "Our DFT code, r²SCANh single point (28 atoms, 9 k-points, spin-polarised): 8.2 min on 32 vCPUs (Intel Xeon).", "Together these used 7.4 vCPU-hours."]}}